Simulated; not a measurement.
{"molecule": "VO(OiPr)3", "what": "How triisopropoxooxovanadium ionises, takes up an electron and breaks into ions, in the gas", "formula": "C9H21O4V", "ligands": {"OiPr": "isopropoxo"}, "about": "Each species is calculated as one molecule in vacuum, in its lowest form found. Molecules are chosen to fill series, and some have never been made.", "series": ["The ions of V(O)X3, in the gas", "The ions of VO(OiPr)ₙ, in the gas", "Ions by the loss of O from V(O)X3, in the gas", "Ions by the loss of O from VO(OiPr)ₙ, in the gas", "Ions by the loss of X from V(O)X3, in the gas", "Ions by the loss of OiPr from VO(OiPr)ₙ, in the gas"], "method": {"program": "PySCF 2.15.1, with density fitting. Our own code converges most of its orbitals, by direct minimisation, moves the atoms, and does some of its sums in a faster order.", "structures": "Relaxed in ωB97X-D3(BJ) and def2-TZVP (def2-SVP on C and H past 12 atoms), with core potentials beyond Kr, and with diffuse s and p functions for an anion. Differences of its forces gave the harmonic vibrations. Hirshfeld's charges and spins rest on spherical, spin-restricted Hartree–Fock atoms in their ground configurations, with fractional fillings.", "search": "A neutral's shapes, conformers and spins were searched with the learned potential OrbMol-v2, and then with DFT. Each ion was relaxed in its likely spins, first in def2-SVP, from the neutral's structure, from forms that the potential proposed and, with up to 8 atoms, from stretched and bent ones. It's the lowest form that any start reached, even if its bonds changed. Other isomers weren't searched for, and may lie lower.", "energies": "Differences of single points on those structures, with all electrons and scalar relativity (X2C), in x2c-TZVPPall with diffuse s, p and d functions (on H, x2c-TZVPall with a diffuse s). Each electronic state is the lowest found in ωB97X-D3(BJ), and the other methods start from it. Open shells are unrestricted, and so is a singlet where that was found to lower it. The main method is ωB97M-V, whose VV10 term is added after convergence, and B2GP-PLYP is a double hybrid. Each species has the spin that is lowest in ωB97M-V, unless all three other functionals put another lower. PBE0, and r²SCAN more so, tend to spread a hole or an extra electron too widely, which makes such ions too stable. An anion counts only if it holds its electron, in ωB97M-V and at its own structure, since the energy of one that doesn't depends on the basis.", "shared_terms": "Every method's value includes the same spin–orbit shift, from two-component X2C with Boettger's screening, in a split-valence basis, with 30% exact and 70% non-collinear Slater exchange, whose spin part is scaled where a transition metal's spin would otherwise change. In tests that scaling itself lowered a state by up to 0.14 eV (2% of an ionisation energy), and which states had it isn't recorded. The shift can also miss much of a degenerate level's lowering, which matters most in small radicals of heavy metals. Adiabatic values and thresholds are for 0 K, with the same unscaled zero-point energies. Vertical ones have none. An affinity is positive where the anion lies below the neutral.", "neutrals_whose_search_was_refined_in_PBE0-D3(BJ)_in_dft": ["VO(OiPr)3", "V(OiPr)3", "VO(OiPr)2", "OiPr"]}, "checks_against_measurements": ["On 24 measured vertical ionisation energies of transition metals' compounds (d⁰ and d¹⁰ halides and oxides, metallocenes and two carbonyls), ωB97M-V is off by a mean of 0.22 eV (2.3%), which passes the limit of 5% that was set beforehand, as do its trends. It had no case like this one, so this counts as unchecked.", "On 23 measured adiabatic ionisation energies of transition metals' compounds (small oxides, carbonyls, Cp compounds and three monofluorides), ωB97M-V is off by a mean of 0.22 eV (2.9%), which passes the limit of 5% that was set beforehand, as do its trends. It had no case like this one, so this counts as unchecked.", "On 36 measured adiabatic electron affinities of transition metals' compounds (mostly oxides and carbonyls, with only two halides), ωB97M-V is off by a mean of 0.20 eV (9.8%), which passes the limit of 12% that was set beforehand, as do its trends. It had no case like this one, so this counts as unchecked.", "On 14 measured vertical detachment energies (two thirds of them of metal halides' closed-shell anions), ωB97M-V is off by a mean of 0.13 eV (2.7%), but that is too few to judge. It gave no value for 1 more. Its mean signed error is -2.0%, and its largest is 0.22 eV. Its differences between related molecules are 17% off, and 5 of the 5 that are clearly not zero have the right sign. The other methods' mean errors are PBE0-D3(BJ) 11.1% on 14, r²SCAN-D4 15.0% on 14, B2GP-PLYP-D3(BJ) 5.4% on 14, CCSD(T) 1.2% on 14.", "On 16 measured thresholds of dissociative ionisation (of halomethanes, three hydrides and three carbonyls), ωB97M-V is off by a mean of 0.25 eV (2.1%), which passes the limit of 3% that was set beforehand, as do its trends. It had no case like this one, so this counts as unchecked.", "Vertical affinities and the other thresholds have no check of their own."], "check_of_the_search": "120 of these molecules, of up to 25 atoms, were drawn at random and calculated again from other starts, with twice the search. Of 63 main-group ones, 59 kept their ionisation energies and adiabatic affinity within 0.05 eV (about 0.5% of an ionisation energy), and in 1 a value changed by over 0.2 eV or only one search found the ion. Of 57 with a transition metal, 54 kept their ionisation energies and adiabatic affinity within 0.05 eV (about 0.5% of an ionisation energy), and in none a value changed by over 0.2 eV or only one search found the ion.", "check_in_a_second_code": "Psi4 1.11 repeated ωB97M-V's single points for 56 small molecules drawn at random, from its own first guess and with no search for the electronic state. Of 99 adiabatic ionisation energies and affinities, 88 agree within 0.02 eV (about 0.2% of an ionisation energy, or 1% of an affinity), and 9 differ by over 0.1 eV. In 8 of those Psi4's total energies are the higher, as they would be if it stopped in a higher state. The median difference is 0.3 meV. ", "doubts": ["Some of these results are doubtful; see the notes after them."], "ionisation": {"vertical_ionisation_energy": {"eV": {"ωB97M-V": 9.6, "PBE0-D3(BJ)": 9.12, "r²SCAN-D4": 8.76, "B2GP-PLYP-D3(BJ)": 9.57}, "agreement": "They agree on its sign, and span 0.84 eV (9% of ωB97M-V's).", "of_which_eV": {"spin–orbit": 0.0}}, "adiabatic_ionisation_energy": {"eV": {"ωB97M-V": 9.05, "PBE0-D3(BJ)": 8.88, "r²SCAN-D4": 8.75, "B2GP-PLYP-D3(BJ)": 8.97}, "agreement": "They agree on its sign, and span 0.30 eV (3% of ωB97M-V's).", "of_which_eV": {"zero-point": -0.06, "spin–orbit": 0.0}}, "the_ion's_relaxation_from_the_neutral's_structure_in_ωB97M-V_eV": -0.49, "the_orbital_that_is_emptied_in_ωB97M-V": {"percent_on": {"O 2p": 78, "C 2p": 17}, "rms_radius_Å": 2.4, "without_that_electron_it_is_a": "doublet"}}, "attachment": {"vertical_electron_affinity": {"eV": {"ωB97M-V": 0.54, "PBE0-D3(BJ)": 0.33, "r²SCAN-D4": 0.04, "B2GP-PLYP-D3(BJ)": -0.38}, "agreement": "They disagree on its sign, and span 0.92 eV (170% of ωB97M-V's).", "of_which_eV": {"spin–orbit": 0.0}}, "adiabatic_electron_affinity": {"eV": {"ωB97M-V": 1.69, "PBE0-D3(BJ)": 1.45, "r²SCAN-D4": 1.06, "B2GP-PLYP-D3(BJ)": 0.87}, "agreement": "They agree on its sign, and span 0.82 eV (49% of ωB97M-V's).", "of_which_eV": {"zero-point": 0.11, "spin–orbit": 0.0}}, "anion's_vertical_detachment_energy": {"eV": {"ωB97M-V": 2.74, "PBE0-D3(BJ)": 2.47, "r²SCAN-D4": 1.94, "B2GP-PLYP-D3(BJ)": 1.67}, "agreement": "They agree on its sign, and span 1.07 eV (39% of ωB97M-V's).", "of_which_eV": {"spin–orbit": 0.0}}, "the_ion's_relaxation_from_the_neutral's_structure_in_ωB97M-V_eV": -1.04, "the_extra_electron's_orbital_in_the_relaxed_anion_in_ωB97M-V": {"percent_on": {"V 3d": 79, "O 2p": 12, "beyond the free atoms' filled and partly filled shells": 5}, "rms_radius_Å": 1.2, "without_that_electron_it_is_a": "singlet"}}, "breaking": {"a_threshold_is": "The least energy that an electron has to bring, for two parts at rest in their lowest forms. An ion can appear later than that, since no barrier or rate of breaking is calculated, and attachment happens only at the molecule's resonances, which aren't calculated either. A negative threshold means that the step gives out energy. To break a bond into neutrals or an ion pair, an electron usually has to excite the molecule first, which can take several eV more than the energy given. Only the breaks that are listed were calculated, and another, such as one within a ligand or the loss of H2 or HX, may need less.", "breaks": [{"parts": [{"species": "V(OiPr)3", "name": "triisopropoxovanadium", "spins": {"V(OiPr)3": "triplet", "V(OiPr)3⁺": "doublet", "V(OiPr)3⁻": "quartet"}, "in_ωB97M-V_eV": {"adiabatic ionisation energy": 6.46, "adiabatic electron affinity": 0.91}}, {"species": "O", "name": "oxygen atom", "spins": {"O": "triplet", "O⁺": "quartet", "O⁻": "doublet"}, "in_ωB97M-V_eV": {"adiabatic ionisation energy": 13.79, "adiabatic electron affinity": 1.47}}], "thresholds": [{"bond dissociation energy at 0 K": "VO(OiPr)3 → V(OiPr)3 + O", "eV": {"ωB97M-V": 5.83, "PBE0-D3(BJ)": 5.93, "r²SCAN-D4": 6.85, "B2GP-PLYP-D3(BJ)": 7.05}, "agreement": "They agree on its sign, and span 1.22 eV (21% of ωB97M-V's).", "of_which_eV": {"zero-point": -0.16, "spin–orbit": 0.0}}, {"dissociative ionisation": "e⁻ + VO(OiPr)3 → V(OiPr)3⁺ + O + 2 e⁻", "eV": {"ωB97M-V": 12.29, "PBE0-D3(BJ)": 12.2, "r²SCAN-D4": 12.7, "B2GP-PLYP-D3(BJ)": 12.94}, "agreement": "They agree on its sign, and span 0.74 eV (6% of ωB97M-V's).", "of_which_eV": {"zero-point": -0.12, "spin–orbit": 0.0}, "dissociation_energy_of_VO(OiPr)3⁺_into_these_in_ωB97M-V_eV": 3.24}, {"dissociative ionisation": "e⁻ + VO(OiPr)3 → V(OiPr)3 + O⁺ + 2 e⁻", "eV": {"ωB97M-V": 19.62, "PBE0-D3(BJ)": 19.76, "r²SCAN-D4": 20.53, "B2GP-PLYP-D3(BJ)": 20.7}, "agreement": "They agree on its sign, and span 1.08 eV (6% of ωB97M-V's).", "of_which_eV": {"zero-point": -0.16, "spin–orbit": 0.0}, "dissociation_energy_of_VO(OiPr)3⁺_into_these_in_ωB97M-V_eV": 10.57}, {"dissociative attachment": "e⁻ + VO(OiPr)3 → V(OiPr)3⁻ + O", "eV": {"ωB97M-V": 4.92, "PBE0-D3(BJ)": 5.09, "r²SCAN-D4": 6.16, "B2GP-PLYP-D3(BJ)": 6.27}, "agreement": "They agree on its sign, and span 1.35 eV (27% of ωB97M-V's).", "of_which_eV": {"zero-point": -0.26, "spin–orbit": 0.0}, "dissociation_energy_of_VO(OiPr)3⁻_into_these_in_ωB97M-V_eV": 6.61}, {"dissociative attachment": "e⁻ + VO(OiPr)3 → V(OiPr)3 + O⁻", "eV": {"ωB97M-V": 4.36, "PBE0-D3(BJ)": 4.57, "r²SCAN-D4": 5.36, "B2GP-PLYP-D3(BJ)": 5.68}, "agreement": "They agree on its sign, and span 1.32 eV (30% of ωB97M-V's).", "of_which_eV": {"zero-point": -0.16, "spin–orbit": 0.0}, "dissociation_energy_of_VO(OiPr)3⁻_into_these_in_ωB97M-V_eV": 6.05}, {"ion pair": "e⁻ + VO(OiPr)3 → V(OiPr)3⁺ + O⁻ + e⁻", "eV": {"ωB97M-V": 10.82, "PBE0-D3(BJ)": 10.83, "r²SCAN-D4": 11.21, "B2GP-PLYP-D3(BJ)": 11.57}, "agreement": "They agree on its sign, and span 0.75 eV (7% of ωB97M-V's).", "of_which_eV": {"zero-point": -0.12, "spin–orbit": 0.0}}]}, {"parts": [{"species": "VO(OiPr)2", "name": "diisopropoxooxovanadium", "spins": {"VO(OiPr)2": "doublet", "VO(OiPr)2⁺": "singlet", "VO(OiPr)2⁻": "triplet"}, "in_ωB97M-V_eV": {"adiabatic ionisation energy": 7.97, "adiabatic electron affinity": 1.35}}, {"species": "OiPr", "name": "isopropoxyl radical", "spins": {"OiPr": "doublet", "OiPr⁺": "singlet", "OiPr⁻": "singlet"}, "in_ωB97M-V_eV": {"adiabatic ionisation energy, to OiPr⁺ (rearranged)": 5.56, "adiabatic electron affinity": 1.72}, "notes": ["OiPr⁺ has 1 stretched or broken C–H bond (1.89 Å) and 1 new O–H contact at a bonding distance (0.98 Å).", "In the search's def2-SVP, the lowest form with the neutral's bonds is a triplet 4.2 eV higher, which may not be a minimum."]}], "thresholds": [{"bond dissociation energy at 0 K": "VO(OiPr)3 → VO(OiPr)2 + OiPr", "eV": {"ωB97M-V": 3.55, "PBE0-D3(BJ)": 3.58, "r²SCAN-D4": 3.92, "B2GP-PLYP-D3(BJ)": 4.26}, "agreement": "They agree on its sign, and span 0.71 eV (20% of ωB97M-V's).", "of_which_eV": {"zero-point": -0.15, "spin–orbit": 0.0}}, {"dissociative ionisation": "e⁻ + VO(OiPr)3 → VO(OiPr)2⁺ + OiPr + 2 e⁻", "eV": {"ωB97M-V": 11.52, "PBE0-D3(BJ)": 11.38, "r²SCAN-D4": 11.37, "B2GP-PLYP-D3(BJ)": 11.38}, "agreement": "They agree on its sign, and span 0.15 eV (1% of ωB97M-V's).", "of_which_eV": {"zero-point": -0.12, "spin–orbit": 0.0}, "dissociation_energy_of_VO(OiPr)3⁺_into_these_in_ωB97M-V_eV": 2.46}, {"dissociative ionisation": "e⁻ + VO(OiPr)3 → VO(OiPr)2 + OiPr⁺ (rearranged) + 2 e⁻", "eV": {"ωB97M-V": 9.11, "PBE0-D3(BJ)": 9.23, "r²SCAN-D4": 9.61, "B2GP-PLYP-D3(BJ)": 9.85}, "agreement": "They agree on its sign, and span 0.74 eV (8% of ωB97M-V's).", "of_which_eV": {"zero-point": -0.1, "spin–orbit": 0.0}, "dissociation_energy_of_VO(OiPr)3⁺_into_these_in_ωB97M-V_eV": 0.05}, {"dissociative attachment": "e⁻ + VO(OiPr)3 → VO(OiPr)2⁻ + OiPr", "eV": {"ωB97M-V": 2.19, "PBE0-D3(BJ)": 2.34, "r²SCAN-D4": 2.96, "B2GP-PLYP-D3(BJ)": 3.36}, "agreement": "They agree on its sign, and span 1.17 eV (53% of ωB97M-V's).", "of_which_eV": {"zero-point": -0.23, "spin–orbit": 0.0}, "dissociation_energy_of_VO(OiPr)3⁻_into_these_in_ωB97M-V_eV": 3.88}, {"dissociative attachment": "e⁻ + VO(OiPr)3 → VO(OiPr)2 + OiPr⁻", "eV": {"ωB97M-V": 1.82, "PBE0-D3(BJ)": 1.95, "r²SCAN-D4": 2.25, "B2GP-PLYP-D3(BJ)": 2.48}, "agreement": "They agree on its sign, and span 0.66 eV (36% of ωB97M-V's).", "of_which_eV": {"zero-point": -0.2, "spin–orbit": 0.0}, "dissociation_energy_of_VO(OiPr)3⁻_into_these_in_ωB97M-V_eV": 3.51}, {"ion pair": "e⁻ + VO(OiPr)3 → VO(OiPr)2⁻ + OiPr⁺ (rearranged) + e⁻", "eV": {"ωB97M-V": 7.75, "PBE0-D3(BJ)": 7.99, "r²SCAN-D4": 8.65, "B2GP-PLYP-D3(BJ)": 8.95}, "agreement": "They agree on its sign, and span 1.20 eV (15% of ωB97M-V's).", "of_which_eV": {"zero-point": -0.18, "spin–orbit": 0.0}}]}], "notes": ["In ωB97M-V the lowest dissociative ionisation here is e⁻ + VO(OiPr)3 → VO(OiPr)2 + OiPr⁺ (rearranged) + 2 e⁻, at 9.11 eV. It's the lowest in the other methods too.", "Of the thresholds given, the lowest whose ion keeps its own bonds is e⁻ + VO(OiPr)3 → VO(OiPr)2⁺ + OiPr + 2 e⁻, at 11.52 eV.", "In ωB97M-V the lowest dissociative attachment here is e⁻ + VO(OiPr)3 → VO(OiPr)2 + OiPr⁻, at 1.82 eV. It's the lowest in the other methods too."]}, "structures": [{"species": "VO(OiPr)3", "spin": "singlet", "in_ωB97X-D3(BJ)": {"parts": [{"part": "V", "count": 1, "Hirshfeld_charge_e": 0.58}, {"part": "O", "count": 1, "distances_Å": {"V–O": 1.564}, "Hirshfeld_charge_e": -0.31}, {"part": "OiPr", "count": 3, "distances_Å": {"V–O": 1.754}, "Hirshfeld_charge_e": -0.09}], "angles_degrees": {"O–V–O": [109, 110]}, "zero_point_energy_eV": 8.212, "atoms_Å": "V 0.000 0.000 0.000; O -0.660 0.438 -1.349; C 1.404 -2.058 -2.395; C 2.229 -1.111 -1.532; C 2.617 0.170 -2.260; O 1.526 -0.801 -0.329; H 0.486 -1.558 -2.742; H 1.123 -2.954 -1.822; H 1.980 -2.376 -3.278; H 3.146 -1.631 -1.203; H 1.716 0.703 -2.603; H 3.187 0.833 -1.593; H 3.240 -0.060 -3.139; C -3.384 -0.510 0.453; C -2.360 -1.635 0.543; C -2.297 -2.484 -0.720; O -1.070 -1.104 0.845; H -4.397 -0.921 0.316; H -3.157 0.146 -0.402; H -3.375 0.093 1.374; H -2.612 -2.284 1.401; H -3.267 -2.972 -0.906; H -1.528 -3.265 -0.620; H -2.051 -1.857 -1.591; C -1.438 3.079 0.655; C 0.054 2.809 0.806; C 0.872 3.322 -0.373; O 0.286 1.414 0.999; H -1.991 2.670 1.514; H -1.631 4.162 0.600; H -1.820 2.611 -0.266; H 0.415 3.292 1.732; H 1.937 3.080 -0.235; H 0.524 2.860 -1.310; H 0.772 4.415 -0.466"}}, {"species": "VO(OiPr)3⁺", "spin": "doublet", "⟨S²⟩_in_ωB97M-V": 0.76, "starts_relaxed": {"by the learned potential": 40, "by DFT": 3}, "in_ωB97X-D3(BJ)": {"parts": [{"part": "V", "count": 1, "Hirshfeld_charge_e": 0.63, "Hirshfeld_spin": -0.03}, {"part": "O", "count": 1, "distances_Å": {"V–O": 1.552}, "Hirshfeld_charge_e": -0.26, "Hirshfeld_spin": 0.03}, {"part": "OiPr", "count": 1, "distances_Å": {"V–O": 1.705}, "Hirshfeld_charge_e": 0.08, "Hirshfeld_spin": 0.04}, {"part": "OiPr", "count": 1, "distances_Å": {"V–O": 1.702}, "Hirshfeld_charge_e": 0.08, "Hirshfeld_spin": 0.0}, {"part": "OiPr", "count": 1, "distances_Å": {"V–O": 1.967}, "Hirshfeld_charge_e": 0.46, "Hirshfeld_spin": 0.95}], "angles_degrees": {"O–V–O": [105, 107, 110, 111, 112]}, "zero_point_energy_eV": 8.151, "atoms_Å": "V 0.000 0.000 0.000; O -0.704 0.539 -1.274; C 1.817 -2.167 -2.094; C 2.408 -0.907 -1.482; C 2.517 0.256 -2.451; O 1.580 -0.539 -0.344; H 0.828 -1.957 -2.533; H 1.716 -2.959 -1.337; H 2.476 -2.536 -2.894; H 3.389 -1.129 -1.033; H 1.530 0.518 -2.863; H 2.957 1.139 -1.965; H 3.171 -0.026 -3.289; C -3.320 -0.764 0.579; C -2.239 -1.829 0.519; C -2.195 -2.598 -0.790; O -0.939 -1.211 0.741; H -4.311 -1.237 0.510; H -3.222 -0.059 -0.262; H -3.273 -0.211 1.529; H -2.342 -2.526 1.366; H -3.137 -3.149 -0.927; H -1.370 -3.326 -0.789; H -2.073 -1.911 -1.642; C -1.097 3.446 0.710; C 0.352 2.830 1.007; C 1.325 3.088 -0.125; O 0.056 1.522 1.244; H -1.777 3.249 1.548; H -0.915 4.526 0.605; H -1.479 3.018 -0.225; H 0.642 3.290 1.972; H 2.286 2.595 0.092; H 0.933 2.713 -1.083; H 1.505 4.168 -0.220"}}, {"species": "VO(OiPr)3⁻", "spin": "doublet", "⟨S²⟩_in_ωB97M-V": 0.76, "starts_relaxed": {"by the learned potential": 40, "by DFT": 3}, "in_ωB97X-D3(BJ)": {"parts": [{"part": "V", "count": 1, "Hirshfeld_charge_e": 0.48, "Hirshfeld_spin": 0.95}, {"part": "O", "count": 1, "distances_Å": {"V–O": 1.603}, "Hirshfeld_charge_e": -0.45, "Hirshfeld_spin": -0.05}, {"part": "OiPr", "count": 1, "distances_Å": {"V–O": 1.883}, "Hirshfeld_charge_e": -0.34, "Hirshfeld_spin": 0.05}, {"part": "OiPr", "count": 1, "distances_Å": {"V–O": 1.853}, "Hirshfeld_charge_e": -0.33, "Hirshfeld_spin": 0.01}, {"part": "OiPr", "count": 1, "distances_Å": {"V–O": 1.868}, "Hirshfeld_charge_e": -0.36, "Hirshfeld_spin": 0.04}], "angles_degrees": {"O–V–O": [97, 107, 109, 111, 113, 117]}, "zero_point_energy_eV": 8.105, "atoms_Å": "V 0.000 0.000 0.000; O 1.364 0.746 0.388; C -3.105 2.553 0.940; C -1.625 2.159 0.944; C -0.716 3.387 0.829; O -1.384 1.272 -0.112; H -3.352 3.046 -0.015; H -3.346 3.244 1.767; H -3.740 1.658 1.033; H -1.405 1.670 1.920; H -0.936 3.925 -0.109; H -0.860 4.081 1.677; H 0.335 3.060 0.804; C -2.650 -1.355 2.345; C -1.819 -1.994 1.229; C -2.580 -1.992 -0.101; O -0.579 -1.350 1.130; H -3.603 -1.891 2.499; H -2.873 -0.307 2.088; H -2.083 -1.363 3.290; H -1.630 -3.053 1.510; H -2.816 -0.958 -0.399; H -1.958 -2.433 -0.895; H -3.521 -2.564 -0.019; C -0.014 1.362 -3.235; C -0.752 0.090 -2.811; C -0.924 -0.880 -3.983; O -0.062 -0.559 -1.781; H 1.002 1.109 -3.586; H 0.077 2.036 -2.370; H -0.549 1.893 -4.043; H -1.760 0.394 -2.459; H -1.462 -1.783 -3.650; H 0.064 -1.193 -4.361; H -1.490 -0.420 -4.812"}}], "notes_on_the_results": {"doubts": ["In the reference determinant of B2GP-PLYP-D3(BJ), VO(OiPr)3⁺ at the neutral's structure is a mixture of spins (⟨S²⟩ is 1.05, against 0.75 for a pure doublet), which makes B2GP-PLYP-D3(BJ) less sure."]}, "run_times": ["ωB97X-D3(BJ) relaxations of a neutral species, with its vibrations, and its single points in four functionals and with spin–orbit coupling, and its ions at that structure, its Hartree–Fock orbitals and its dipole in small fields, in PySCF, 3 runs (24 to 35 atoms): 2,072 to 9,826 s each on 16 vCPUs (AMD EPYC).", "search over the ions' shapes, conformers and spins, with the learned potential OrbMol-v2, 4 runs (11 to 35 atoms): 86 to 391 s each on 4 vCPUs (AMD EPYC, Intel Xeon).", "ωB97X-D3(BJ) relaxations of a cation, with its vibrations, and its single points in four functionals and with spin–orbit coupling, in PySCF, 3 runs (24 to 35 atoms): 3,537 to 5,527 s each on 16 vCPUs (AMD EPYC).", "ωB97X-D3(BJ) relaxations of an anion, with its vibrations, and its single points in four functionals and with spin–orbit coupling, in PySCF, 3 runs (24 to 35 atoms): 2,761 to 7,619 s each on 16 vCPUs (AMD EPYC).", "ωB97X-D3(BJ) relaxations of a neutral species, with its vibrations, and its single points in four functionals and with spin–orbit coupling, and its ions at that structure, its Hartree–Fock orbitals and its dipole in small fields, in PySCF, 2 runs (1 to 11 atoms): 36 to 657 s each on 4 vCPUs (AMD EPYC).", "ωB97X-D3(BJ) relaxations of a cation, with its vibrations, and its single points in four functionals and with spin–orbit coupling, in PySCF, 2 runs (1 to 11 atoms): 7 to 291 s each on 4 vCPUs (AMD EPYC).", "ωB97X-D3(BJ) relaxations of an anion, with its vibrations, and its single points in four functionals and with spin–orbit coupling, in PySCF, 2 runs (1 to 11 atoms): 10 to 451 s each on 4 vCPUs (AMD EPYC)."]}